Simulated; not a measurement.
{"formula": "La3Y2TaN6", "space_group": "C2/m", "property": "optical response and colour of a metal", "method": {"name": "r²SCAN", "program": "dft", "known_error": "In our tests on 21 metals, its reflectance near 633 nm missed the measured one by 4 percentage points in the median, but by 19 to 28 in copper, TiN and AuAl₂, and in an earlier test by 38 in VN."}, "notes": ["The spectrum is that of independent particles, without local fields or spin–orbit coupling. The free electrons' damping isn't calculated, but taken as 0.1 eV. The transitions between bands are smeared by 0.1 eV, and their lifetimes, which would smooth peaks and dips, are left out.", "A reflectance is a flat surface's at normal incidence, and the colour is that of its mirror reflection in daylight. They and ε are means over polarisations. The film is free-standing and has that mean ε, and the sunlight is AM1.5G. The sphere is far smaller than the wavelength, and a value for a range is a mean over photon energy. The dip is the lowest clear local minimum from 390 to 750 nm, and its place is only rough.", "r²SCAN misplaces the f levels of La, so the transitions from or to them are unreliable.", "The lowest plasmon is taken as the first energy at which ε₁ rises through zero with an ε₂ under 2, or under 5 if that zero is sharp. The strongest peak of energy loss can lie far higher. Over 8 eV ε₁ often grazes zero, so the plasmon can be many eV wide, and another zero could have counted. Its energy hasn't been tested against measurement."], "values": {"unscreened_plasma_energy_of_free_electrons_eV": 4.09, "least_unscreened_plasma_energy_over_polarisations_eV": 4.0, "polarisation_of_plasmon_and_onset": "none, as they are those of the mean ε", "lowest_plasmon_eV": 12.98, "interband_onset_eV": null, "reflectance_percent": {"450 nm": 24, "550 nm": 21, "633 nm": 13, "650 nm": 11}, "permittivity_at_633_nm": {"ε1": 3.8, "ε2": 1.6}, "dip_in_reflectance": {"wavelength_nm": 690, "reflectance_percent": 9}, "interband_ε2": {"0.5 eV": 20, "0.75 eV": 7.6, "1 eV": 4.4, "1.25 eV": 2.7, "1.5 eV": 2.0, "2 eV": 1.5, "3 eV": 4.3, "5 eV": 5.5}, "colour_CIELAB": {"L*": 52, "a*": -9, "b*": -7, "C*": 11}, "sunlight_absorbed_by_an_opaque_piece_percent": 60, "daylight_through_a_10_nm_film_percent": 70, "width_of_hyperbolic_range_eV": 0.0, "absorption_of_a_small_sphere_in_water_um2_per_um3": {"400 to 700 nm": 10, "700 to 1350 nm": 23}, "mean_interband_ε2_from_800_to_2500_nm": 6.2}, "structure": {"cell": {"a": 6.005, "b": 10.398, "c": 6.184, "beta": 108.72}, "sites": [["La", "2a", 0, 0, 0], ["La", "4g", 0, 0.3326, 0], ["Y", "4h", 0, 0.1668, 0.5], ["Ta", "2d", 0, 0.5, 0.5], ["N", "4i", 0.2689, 0, 0.7171], ["N", "8j", 0.2213, 0.3491, 0.7102]], "relaxed_in": "r²SCAN", "starting_structure": "a calculated one from the Alexandria database"}, "ground_state": {"method": "r²SCAN", "program": "dft", "energy_above_hull_meV_per_atom": 48, "magnetic_order": "none"}, "notes_on_the_results": {"notes": ["The free electrons' plasma energy is 4.09 eV (4.2 at 33° from a, 4.0 at 14° from c and 4.0 along b). The mean ε₁ first rises through zero at 1.62 eV, but with an ε₂ of 2.1 that is too damped to count as a plasmon. With such a loss a zero counts only if its width is under a fifth of its energy, and this one's width is 0.36 eV. The lowest zero that is sharp, or has little loss, is the plasmon at 12.98 eV.", "The mean ε₂ of the transitions between bands is already over 1 at 0.3 eV, the lowest energy that is looked at, so no onset is given. A clear window, in which it stays under 1 just above the plasmon, is looked for only where the plasmon lies under 5 eV.", "At 633 nm, depending on the polarisation, the reflectance runs from 11 to 15%, a contrast of 3 points by the unrounded values.", "Between 0.5 and 5 eV, a small sphere of it in water absorbs with its most prominent peak at 1.38 eV, where its cross-section for each volume is 51 μm² per μm³ and ε is −2.9 + 2.1i for the polarisation that absorbs most. The sphere's plasmon needs ε₁ near −3.5 and a small ε₂.", "From 1.58 eV to 1.64 eV, ε₁ is negative for one polarisation and positive for another. But to count as hyperbolic it has to be larger in size than ε₂ in both, and no such range is 0.05 eV wide. Within that stretch it comes nearest at 1.61 eV, where ε is −0.43 + 2.0i nearly perpendicular to the bc plane and 0.44 + 1.5i at 3° from c."]}, "run_times": {"this_property": ["r²SCAN single point with independent-particle optics (12 atoms, 7×7×7 k-mesh, 158 bands, k·p interpolation between the k-points): 46 s on 16 vCPUs (AMD EPYC)."]}}